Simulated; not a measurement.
{"formula": "RbGdHgSe3", "space_group": "Cmcm", "property": "Bader charges", "method": {"name": "r²SCAN+rVV10, with Bader's analysis of the density", "program": "our DFT code", "known_error": "In our tests on over 100 crystals, our DFT code's and VASP's mean charges of an element differed by 0.01 e in the median, and by about 0.3 e at most, in perchlorates, where our DFT code's match a calculation with all the electrons."}, "notes": ["Sites are numbered by element in the order of the structure's list, and are given only where an element's atoms differ by 0.05 e or more.", "A Bader charge is not an oxidation state: in a salt it's usually smaller, and in an alloy it also counts how the atoms share the space.", "Our own script averages the atoms' charges, and gives any maximum of the density on a bond between two like atoms of a non-metal or metalloid to those atoms.", "The values leave out spin–orbit coupling.", "The remaining notes are on the crystal's structure and ground state.", "The gap in r²SCAN+rVV10 is typically 20 to 30% too narrow, by our tests.", "r²SCAN+rVV10 can choose the wrong magnetic order, or give one to a crystal that really has none."], "values": {"mean_charges_e": {"Rb": 0.82, "Gd": 1.87, "Hg": 0.22, "Se": -0.97}, "charges_of_unlike_sites_e": {"Se1": -0.94, "Se2": -0.99}, "mean_basin_volumes_Å3": {"Rb": 28.1, "Gd": 17.4, "Hg": 24.1, "Se": 35.9}}, "structure": {"cell": {"a": 4.255, "b": 15.072, "c": 11.068}, "sites": [["Rb", "4c", 0, 0.254, 0.25], ["Gd", "4a", 0, 0, 0], ["Hg", "4c", 0, 0.5462, 0.25], ["Se", "4c", 0, 0.9326, 0.25], ["Se", "8f", 0, 0.3708, 0.5446]], "relaxed_in": "r²SCAN+rVV10", "starting_structure": "a calculated one, made by putting other elements into a structure from the Materials Project or the Crystallography Open Database and relaxing it with the learned potential PET-OMat"}, "ground_state": {"method": "r²SCAN+rVV10", "program": "our DFT code", "energy_above_hull_meV_per_atom": 4, "magnetic_order": "antiferromagnetic"}, "run_times": {"this_property": ["Our DFT code, r²SCAN+rVV10 single point with Bader charges (24 atoms, 72 k-points, spin-polarised): 2.0 min on 16 vCPUs (Intel Xeon)."]}}